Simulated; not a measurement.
{"property": "capture of carriers at a defect's level", "host": "monoclinic HfO₂", "formula": "HfO2", "space_group": "P2_1/c", "defect": "Zr on a site of Hf next to a vacancy of Hf", "symbol": "Zr_Hf–v_Hf", "level": "(0/-1)", "series": ["Capture at the levels of Zr_Hf–v_Hf in monoclinic HfO₂", "Capture at the (0/-1) level of Zr_Hf in monoclinic HfO₂, alone and with a neighbouring defect", "Capture at the (0/-1) level of v_Hf in monoclinic HfO₂, alone and with a neighbouring defect"], "method": "Every value is calculated by DFT, and not measured, in our plane-wave PAW DFT code. Each is under its method's name: the screened hybrid HSE06; DD-r²SCAN, which is r²SCAN with a share of 1/ε∞ = 0.22 of unscreened exact exchange; the middle-range hybrid HISS; or plain r²SCAN, whose gap is too narrow. The cell has 144 sites, on r²SCAN's lattice, with one mean-value k-point and smooth cutoffs centred on 510 eV (HSE06 and HISS) and 540 eV (DD-r²SCAN and r²SCAN). Each charge's start came from a search of many sites, shapes and spins in r²SCAN and HSE06, on an earlier build. HSE06 relaxed those starts. To find two states that a downhill path joins, one charge's structure is then given the other charge and relaxed. Each method relaxed both states at those spins, and followed each along the line through the minima, with closed shells kept unpolarised. Lower electronic states were searched for at both minima's structures, and not at the other points. The points take a looser SCF tolerance than the default, which moved a test's energy by under 0.2 meV. Where the carrier leaves its orbital on the defect, the difference of the two curves is extended as a straight line. Levels have Kumagai and Oba's correction (Phys. Rev. B 89, 195205), and count from that method's own band edges. The ions beyond the cell are added, as a second vibration that a point charge displaces, to the relaxation energies, Huang–Rhys factors, light, barriers and cross-sections. Cross-sections follow Alkauskas, Yan and Van de Walle (Phys. Rev. B 90, 075202), on each method's anharmonic curves. All take HSE06's electron–phonon coupling with the bands within 26 meV of the edge, uncorrected for the cell's charge, and a point charge's Sommerfeld factor at HSE06's harmonic mean mass. That analysis is by our own code. There is no spin–orbit coupling, dispersion term, vibrational entropy or narrowing of the gap by vibrations.", "lab_check": {"result": "This kind missed most of the marks that were set before it was compared with measurements. Only its levels passed. The figures are HSE06's, mostly for Si, Ge and GaN, and no gate oxide or silicon nitride was checked.", "levels": "Passed in HSE06 and DD-r²SCAN, and missed in the other two. 55 of 57 were found, and missed by 0.13 eV on average (10% of the gap), and by up to 0.67. DD-r²SCAN's missed by 0.13, HISS's by 0.18 and r²SCAN's by 0.28. Differences within a host missed by 0.14 eV, which is 90% of their mean size, though those over 0.2 eV had the right sign in 93% of pairs. The only three in oxides (Ga₂O₃ and ZnO) were all about 0.4 eV too shallow (34 to 71% of their depth). HSE06's gaps of GaN and AlN are 8% too narrow, and the other hybrids' 5 to 16% too wide. Oxides' gaps may be further off.", "relaxation_energies": "Missed. 20 were too large by 0.17 eV on average (53% of the measured mean), as an offset and not a factor, and the other hybrids' were larger still. In GaN about 0.07 eV of that comes from how the measured ones are defined. Changes within a host were good to 28%, and those over 0.1 eV had the right sign in 96% of pairs. Ten phonon energies were 37% too low, largely as they leave out the ions beyond the cell.", "light": "Missed. All 16 energies were too low, by 0.45 eV on average (17%; DD-r²SCAN's missed by 12% and HISS's by 11%) and by up to 1.3 in ZnO, though changes over 0.2 eV within a host all had the right sign. Ten widths in GaN were within 11% on average, but their order was unreliable.", "cross_sections": "Missed badly. 30 of 44 got a value. The 16 that release under three times their relaxation energy were off by a median factor of 10, and by up to 10⁵. The other 14 were off by a median factor of about 6,000, and by up to 10¹⁰ or more, nearly all too low, as were all 7 at attractive centres.", "barriers": "Missed. The cross-sections' own had a value for only 11, which missed by 0.02 eV on average, or as much as their size. Of the 16 classical barriers on the curves, 8 were under 0.1 eV, and the rest were 0.12 to 2.3 eV. So a high barrier or a small cross-section here doesn't show that the real capture is slow."}, "known_error": "A random sample, of 69 levels of 25 defects, was repeated in HSE06 in a cell about twice as large, at one k-point. In gaps over 2 eV the levels moved by 0.3% of the gap on average, the relaxation energies by 1.5% of their mean and the barriers by 5% of theirs. In narrower gaps those were 1.3%, 7% and 27%, the last mostly in a few cases. Cross-sections typically moved under twofold, but at worst by over 10⁵ (in Ge). By the later, fuller set of those repeats, about one in nine distances between the minima, and one in seven Huang–Rhys factors, moved by 10% or more. Searching 26 crossings in all coordinates changed their barriers by about 20% of their mean, and lowered 5 by over 0.1 eV. In a small cell, VASP's HSE06 repeated 172 sums of the two relaxation energies to 0.3% of their mean in the wider gaps, and to 0.5% in the narrower. In one more it ended in another electronic state, and was 55% higher. A barrier that rests on an extended curve is rough. Searching 61 defects again, with three times the random moves, found a lower state at 7 of their 183 stable charges (4%).", "definitions": "Q is the mass-weighted distance along the straight line from the higher charge's minimum (x = 0) to the lower's (x = 1). A charge's relaxation energy is its energy at the other's structure above its own minimum. Its phonon energy is from the cell's curvature along Q about that minimum, and its Huang–Rhys factor counts the phonons in its relaxation. A barrier on the curves is the least classical energy at which the two states meet, with the carrier at its band's edge. Tunnelling or a crossing off the line can make a real activation energy far lower, and a repulsive centre's field adds to it. Marcus's is (released − λ)²/4λ, for the mean relaxation energy λ, where the two are within twofold. A capture is inverted if it releases more than the final charge's relaxation energy. Light's energies are vertical ones, between the level and that band's edge. They're given where they lie in the gap and both charges keep the carrier on the defect, and don't show that it glows. A width is at half height, for a Gaussian. It takes one vibration along the line for all those in the cell, and so is narrower than they would give wherever soft and stiff ones both take part. A cross-section is for direct capture by many phonons alone, into one final structure, and is the coefficient over √(3kT/m), with the density-of-states mass. It leaves out capture through excited or hydrogen-like states, other vibrations, Auger capture and light, so a real one can be far larger. The carrier is taken to be in its band, though many oxides trap holes by themselves. A host's atom between the sites, with an empty site beside it, has sometimes just swung aside by about 1 Å, with its bonds whole. A small v is a vacancy.", "notes_with_values_in_HSE06_unless_they_name_another_method": ["In this host HSE06 traps a hole with no defect, about 0.11 eV from its band's edge. So a defect binds one only by as much as its level is deeper than that.", "Some of these results are doubtful; see the notes after them."], "band_gap_eV": {"HSE06": 5.72, "DD-r²SCAN": 6.58, "HISS": 6.58, "r²SCAN": 4.59}, "level_above_valence_band_eV": {"HSE06": 1.94, "DD-r²SCAN": 2.2, "HISS": 2.45, "r²SCAN": 1.06}, "distance_between_the_minima_u½Å": {"HSE06": 5.29, "DD-r²SCAN": 5.23, "HISS": 5.28, "r²SCAN": 5.21}, "longest_move_of_an_atom_Å": {"HSE06": 0.78, "DD-r²SCAN": 0.8, "HISS": 0.81, "r²SCAN": 0.75}, "part_of_each_relaxation_energy_from_ions_beyond_the_cell_eV": 0.28, "states": [{"charge": 0, "net_spin_μB": 0, "structure_in_HSE06": "One O lies between the sites, with 2 O at 1.40 to 1.42 Å and 1 Zr at 2.67 Å. One Zr lies on a 7-fold site of Hf, with 7 O at 2.00 to 2.67 Å. A 3-fold site of O is empty, 1.68 Å from the O and 2.26 Å from the Zr. A 7-fold site of Hf is empty, 1.01 Å from the O and 3.40 Å from the Zr. The two empty sites are 2.05 Å apart. Those two atoms are 2.67 Å apart.", "relaxation_is_a_rough_one_from_an_extended_curve_in": "r²SCAN", "relaxation_energy_eV": {"HSE06": 2.38, "DD-r²SCAN": 2.52, "HISS": 2.9, "r²SCAN": 1.6}, "phonon_energy_meV": {"HSE06": 65, "DD-r²SCAN": 67, "HISS": 75, "r²SCAN": 53}, "Huang_Rhys_factor": {"HSE06": 35.0, "DD-r²SCAN": 37.0, "HISS": 38.0, "r²SCAN": 28.0}}, {"charge": -1, "net_spin_μB": 1, "structure_in_HSE06": "One O lies between the sites, with 1 O at 1.30 Å and 1 Zr at 2.71 Å. One Zr lies on a 7-fold site of Hf, with 7 O at 1.90 to 2.71 Å. A 3-fold site of O is empty, 1.30 Å from the O and 2.21 Å from the Zr. A 7-fold site of Hf is empty, 1.38 Å from the O and 3.26 Å from the Zr. The two empty sites are 2.05 Å apart. Those two atoms are 2.71 Å apart.", "relaxation_energy_eV": {"HSE06": 3.86, "DD-r²SCAN": 4.09, "HISS": 4.23, "r²SCAN": 3.54}, "phonon_energy_meV": {"HSE06": 29, "DD-r²SCAN": 30, "HISS": 31, "r²SCAN": 27}, "Huang_Rhys_factor": {"HSE06": 130.0, "DD-r²SCAN": 130.0, "HISS": 130.0, "r²SCAN": 120.0}}], "electron_capture": {"reaction": "Zr_Hf–v_Hf(0) + e⁻ → Zr_Hf–v_Hf(-1)", "centre": "neutral", "energy_released_eV": {"HSE06": 3.78, "DD-r²SCAN": 4.38, "HISS": 4.12, "r²SCAN": 3.52}, "barrier_rests_on_an_extended_curve_in": "HSE06, DD-r²SCAN, HISS and r²SCAN", "barrier_on_the_curves_eV": {"HSE06": 0.03, "DD-r²SCAN": 0.0, "HISS": 0.06, "r²SCAN": 0.01}, "Marcus's_barrier_eV": {"HSE06": 0.03, "DD-r²SCAN": 0.09, "HISS": 0.02}, "emitted_light_eV": {"DD-r²SCAN": 0.28}, "doubts_on_the_cross_section": "In HSE06 and HISS the curves cross close to the minimum at which the coupling was taken, where a coupling that is linear in the move vanishes, so the cross-section may be off tenfold or more, mostly by being too small. The coupling was taken at a minimum beyond the stretch over which the curves follow one orbital, so it may be another orbital's.", "direct_multiphonon_cross_section_at_300_K_cm²": {"HSE06": 1.7e-16, "HISS": 1.1e-16}, "its_range_among_the_hybrids_in_decades": 0.2, "in_HSE06": {"coupling_eV_per_u½Å": 0.058, "coupling_taken_at": "Zr_Hf–v_Hf(0)", "Sommerfeld_factor_at_300_K": 1.0, "coefficient_at_300_K_cm³_per_s": 1.6e-09, "cross_section_cm²": {"150 K": 2.2e-16, "450 K": 1.5e-16}, "its_activation_energy_near_300_K_eV": -0.01}}, "hole_capture": {"reaction": "Zr_Hf–v_Hf(-1) + h⁺ → Zr_Hf–v_Hf(0)", "centre": "attractive", "energy_released_eV": {"HSE06": 1.94, "DD-r²SCAN": 2.2, "HISS": 2.45, "r²SCAN": 1.06}, "barrier_on_the_curves_eV": {"HSE06": 0.08, "DD-r²SCAN": 0.04, "HISS": 0.07}, "Marcus's_barrier_eV": {"HSE06": 0.11, "DD-r²SCAN": 0.09, "HISS": 0.09}, "absorbed_light_that_frees_the_carrier_eV": {"DD-r²SCAN": 6.3}, "doubts_on_the_cross_section": "The coupling along the line is very weak, as it is where symmetry forbids it, so other vibrations, or a band just past the edge, may carry the capture. The coupling was taken at a minimum beyond the stretch over which the curves follow one orbital, so it may be another orbital's. An attractive centre often captures much faster through its hydrogen-like states.", "direct_multiphonon_cross_section_at_300_K_cm²": {"HSE06": 3.6e-18, "DD-r²SCAN": 1.3e-17, "HISS": 3.7e-18, "r²SCAN": 6.6e-19}, "its_range_among_the_hybrids_in_decades": 0.6, "in_HSE06": {"coupling_eV_per_u½Å": 0.0001, "coupling_taken_at": "Zr_Hf–v_Hf(0)", "Sommerfeld_factor_at_300_K": 15.0, "coefficient_at_300_K_cm³_per_s": 2.3e-11, "cross_section_cm²": {"150 K": 3.6e-18, "450 K": 3.6e-18}, "its_activation_energy_near_300_K_eV": 0.0}}, "agreement_between_methods": {"the_level_lies": {"in the gap's lower half": "HSE06, DD-r²SCAN, HISS and r²SCAN"}, "the_lower_barrier_on_the_curves_is": {"neither, within 0.05 eV or both too high": "HSE06, DD-r²SCAN and HISS", "the electron's": "r²SCAN"}, "the_electron's_capture_is": {"not inverted": "HSE06, HISS and r²SCAN", "inverted": "DD-r²SCAN"}, "the_hole's_capture_is": {"not inverted": "HSE06, DD-r²SCAN, HISS and r²SCAN"}, "range_of_λ_among_the_hybrids_as_percent_of_its_mean": 13}, "atoms_in_HSE06": {"orbital_that_takes_the_carrier": "By Löwdin's projections at x = 0.43 and one k-point, which can make like atoms differ, it has 44% on O1 (mostly p), 29% on O3 (mostly p) and 14% on O2 (mostly p), and 1% on the half of the atoms that is furthest from the defect.", "bonds_and_near_distances_that_change_most_Å_from_0_to_-1": ["O3–O1 1.419 → 2.549", "O3–O2 2.287 → 2.912", "O3–O11 3.993 → 4.362", "O3–O9 4.290 → 4.555", "Hf2–O3 2.211 → 1.971", "O3–Zr1 2.121 → 1.900", "O7–Zr1 2.169 → 2.317", "O6–Zr1 2.063 → 2.189", "O14–Hf2 2.144 → 2.247"], "columns": "atom | place at x = 0, in Å from the defect's middle | move to x = 1, in Å | moments at x = 0 and 1, in μB | Bader charges likewise", "nearest_atoms": ["Zr1 | -1.23 0.10 -1.56 | 0.15 -0.08 0.04 | 0.00 0.00 | 2.70 2.69", "O1 | 0.39 -0.64 0.42 | -0.46 0.32 0.55 | 0.00 0.60 | -0.06 -0.25", "O2 | 0.05 -1.72 1.25 | -0.10 0.15 0.10 | 0.00 0.31 | -0.71 -0.56", "O3 | 0.40 -1.10 -0.92 | 0.17 0.17 -0.50 | 0.00 0.02 | -0.72 -1.26", "O4 | 0.02 1.58 -2.10 | -0.05 0.12 0.01 | 0.00 0.00 | -1.36 -1.37", "O5 | -1.87 -1.30 -2.89 | 0.03 -0.01 -0.03 | 0.00 0.00 | -1.39 -1.39", "O6 | -2.44 1.27 -0.37 | 0.00 -0.01 0.03 | 0.00 0.00 | -1.42 -1.44", "O7 | -2.32 1.20 -3.08 | 0.00 0.00 -0.01 | 0.00 0.00 | -1.41 -1.41", "O8 | -2.28 -1.40 -0.27 | 0.01 -0.04 -0.03 | 0.00 0.00 | -1.40 -1.40", "Hf1 | -1.72 2.49 1.26 | 0.01 -0.03 0.00 | 0.00 0.00 | 2.74 2.74", "O9 | 2.02 1.30 2.23 | 0.01 0.01 0.02 | 0.00 0.00 | -1.33 -1.33", "O10 | 2.50 1.40 -0.56 | 0.00 0.01 0.01 | 0.00 0.00 | -1.34 -1.34", "O11 | 2.50 -1.43 2.46 | -0.02 0.01 0.01 | 0.00 0.00 | -1.35 -1.35", "O12 | 3.01 -1.52 -0.46 | 0.03 0.00 0.01 | 0.00 0.00 | -1.35 -1.36", "Hf2 | 1.83 -2.48 -1.90 | -0.06 0.06 -0.02 | 0.00 0.00 | 2.77 2.75", "O13 | 0.88 -1.61 -3.60 | 0.15 -0.23 -0.30 | 0.00 0.00 | -1.37 -1.36", "O14 | 2.80 -3.96 -3.10 | 0.02 -0.04 -0.02 | 0.00 0.00 | -1.41 -1.41"]}, "curves_in_HSE06": {"columns": "x | Q in u½Å | the cell's energy in eV above its own minimum, of Zr_Hf–v_Hf(0) | of Zr_Hf–v_Hf(-1). Brackets mark a point that the curve leaves out, as one charge's electrons are changing their state there or before it, and a dash one that wasn't obtained.", "points": ["-0.33 | -1.74 | 2.650 | (6.437)", "-0.26 | -1.37 | 1.441 | (5.220)", "-0.18 | -0.97 | 0.624 | (4.385)", "-0.13 | -0.70 | 0.296 | (4.036)", "0.00 | 0.00 | 0.000 | (3.580)", "0.14 | 0.76 | 0.193 | 2.750", "0.29 | 1.51 | 0.563 | 1.689", "0.43 | 2.27 | 0.942 | 0.991", "0.57 | 3.02 | 1.283 | 0.539", "0.71 | 3.78 | 1.587 | 0.239", "0.86 | 4.53 | 1.861 | 0.060", "1.00 | 5.29 | 2.093 | 0.000", "1.22 | 6.45 | 2.457 | 0.138", "1.46 | 7.71 | 3.002 | 0.594", "1.71 | 9.03 | (3.820) | 1.394", "1.97 | 10.44 | (4.975) | 2.590"]}, "host_crystal": {"primitive_cell_Å": ["5.1136 0.0000 -0.0068", "0.0000 5.1816 0.0000", "-0.8647 0.0000 5.2237"], "supercell_matrix": [[-1, 2, -1], [1, 2, 1], [2, -1, -1]], "nearest_image_Å": 12.4, "means_over_directions_in_r²SCAN": {"optical_permittivity": 4.55, "static_permittivity": 17.6, "mean_longitudinal_optical_phonon_meV": 83}, "masses_of_one_band_and_valley_in_HSE06": {"electron": {"density_of_states": 1.6, "harmonic_mean": 1.3}, "hole": {"density_of_states": 3.1, "harmonic_mean": 2.7}}}, "notes_on_the_results": {"notes_with_values_in_HSE06_unless_they_name_another_method": ["At the other charge's structure Zr_Hf–v_Hf(0) has a lower electronic state than the one whose values are given: by 0.68 eV in HSE06 (net spin 2 μB), 0.87 eV in DD-r²SCAN (net spin 2 μB) and 0.80 eV in HISS (net spin 2 μB).", "When the lowest Zr_Hf–v_Hf(0) was given an electron, it relaxed to a state 0.41 eV above the lowest Zr_Hf–v_Hf(-1).", "In HSE06, DD-r²SCAN, HISS and r²SCAN the carrier changes its orbital on the defect between the minima. The curves keep to one orbital, so barriers beyond that change are less sure.", "In HSE06, DD-r²SCAN, HISS and r²SCAN an atom moves by over 0.6 Å, so one straight vibration describes the change only roughly."]}, "run_times": ["HSE06 relaxation and search for lower electronic states in our DFT code, 4 runs (143 atoms): 33 to 51 s each on one H100.", "HSE06 in our DFT code: both charges' relaxations, the points of both curves, and the searches for lower electronic states (143 atoms): 389 s on one H100.", "HSE06 relaxation of the perfect supercell, and band edges in the primitive cell, in our DFT code (144 atoms): 19 s on one H200.", "HSE06 electron–phonon couplings with the band edges in our DFT code (143 atoms): 68 s on one H100.", "DD-r²SCAN in our DFT code: both charges' relaxations, the points of both curves, and the searches for lower electronic states (143 atoms): 516 s on one H100.", "DD-r²SCAN relaxation of the perfect supercell, and band edges in the primitive cell, in our DFT code (144 atoms): 17 s on one H200.", "HISS in our DFT code: both charges' relaxations, the points of both curves, and the searches for lower electronic states (143 atoms): 471 s on one H100.", "HISS relaxation of the perfect supercell, and band edges in the primitive cell, in our DFT code (144 atoms): 49 s on one H200.", "r²SCAN in our DFT code: both charges' relaxations, the points of both curves, and the searches for lower electronic states (143 atoms): 1,705 s on 32 vCPUs (Intel Xeon 6975P-C).", "r²SCAN relaxation of the perfect supercell, and band edges in the primitive cell, in our DFT code (144 atoms): 20 s on 32 vCPUs (AMD EPYC)."]}